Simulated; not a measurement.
{"formula": "Sc4AuC2Bi", "space_group": "P-6m2", "property": "magnetic ground state among collinear orders", "method": {"name": "r²SCAN", "program": "dft", "known_error": "On metals with no moment on V to Ni or in an f shell in our tests, it told rightly whether a magnet has a net moment or is an antiferromagnet in 4 of 7, gave moments to 7 of 18 that have no magnetic order, and made weak magnets' moments several times too large. Its competing phases and elements may have used any of our builds. Put on one zero, their energies agreed within 0.13 meV per atom in nine of ten, but about one magnetic run in fifty ended in another state."}, "notes": ["The moments are spins alone, and a site's is that within a sphere whose radius is about 0.4 of its atom's shortest bond.", "A label such as Sc2 counts that element's sites, in the structure's order.", "The values with spin–orbit coupling rest on a further run, with no atom moved and the spins started along c. All the others leave it out.", "The polarisation is averaged over about 0.1 eV."], "caution": "Some of these results are doubtful; see the notes after them.", "structure": {"cell": {"a": 3.43, "c": 13.98}, "sites": [["Sc", "2g", 0, 0, 0.3197], ["Sc", "2h", "1/3", "2/3", 0.1494], ["Au", "1a", 0, 0, 0], ["C", "2i", "2/3", "1/3", 0.2388], ["Bi", "1d", "1/3", "2/3", 0.5]], "relaxed_in": "r²SCAN", "starting_structure": "a calculated one from the Open Quantum Materials Database"}, "values": {"magnetic_order": "ferromagnetic", "kind_of_order_is_decided_in_this_method": false, "net_moment_μB_per_formula_unit": 0.72, "magnetisation_T": 0.059, "site_moments_μB": {"Sc2": 0.1, "Au": 0.04}, "spin_polarisation_at_fermi_level_percent": 8, "with_spin_orbit": {"net_spin_moment_μB_per_formula_unit": 0.71}, "without_it_on_the_same_k_points": {"net_spin_moment_μB_per_formula_unit": 0.84}, "list_of_orders": [{"order": "parallel spins", "energy_meV_per_magnetic_atom": 0}, {"order": "no moments", "energy_meV_per_magnetic_atom": 23}]}, "ground_state": {"method": "r²SCAN", "program": "dft", "energy_above_hull_meV_per_atom": 15}, "notes_on_the_results": {"notes": ["By their coarse meshes of k-points, the list's energies can be several meV off.", "The magnetic order is undecided, since a rougher run with opposed spins, which are slight within the atomic spheres, ended near or below parallel spins and wasn't followed up. The values are for the lowest of the other states. DFT often gives a metal weak moments that the real one lacks, so this one's may not be real.", "No state is clearly lower than this one, of those found from six collinear starts. The list's distances and energies, per magnetic atom, are from rougher runs with fewer k-points, on the structure relaxed from parallel spins. With the two compared states relaxed and with the full k-points, the best other state lies 21 meV per magnetic atom higher. Most of the moment lies outside the spheres of the atoms that count as magnetic, so these energies aren't couplings between those atoms' spins. One rougher run, whose opposed spins are slight within the atomic spheres, ended 1.0 meV per magnetic atom below parallel spins, and isn't counted among the other states. So parallel spins may lead by less or not at all. The atoms that count as magnetic here are half of the Sc."]}}